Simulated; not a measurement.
{"formula": "VTeO4", "space_group": "P2_1/c", "property": "magnetic ground state among collinear orders", "method": {"name": "r²SCAN+U+rVV10 (U = 1 eV on V)", "program": "dft", "known_error": "On oxides and halides with a U in our tests, it told rightly whether a magnet has a net moment or is an antiferromagnet in 158 of 184, missed measured ordered moments by 0.3 μB on average, and gave an order to 10 of 11 that really have none. Its competing phases and elements may have used one too. Put on one zero, their energies agreed within 0.13 meV per atom in nine of ten, but about one magnetic run in fifty ended in another state."}, "notes": ["The moments are spins alone, and a site's is that within a sphere whose radius is about 0.4 of its atom's shortest bond.", "A label such as O1 counts that element's sites, in the structure's order.", "The values with spin–orbit coupling rest on a further run, with no atom moved and the spins started along c. All the others leave it out.", "A real form can lie above another if it is made at high pressure or temperature. DFT can also misrank two forms, as r²SCAN puts rutile above anatase, and hcp Co above bcc.", "A U can give moments to a compound with one d electron that really has none, as it does the metal SrVO₃, and VO₂, whose ions really pair."], "caution": "Some of these results are doubtful; see the notes after them.", "values": {"magnetic_order": "ferromagnetic", "kind_of_order_is_decided_in_this_method": false, "net_moment_μB_per_formula_unit": 1.0, "magnetisation_T": 0.15, "site_moments_μB": {"V": 0.71, "O1": -0.09}, "with_spin_orbit": {"sizes_of_spin_moments_μB": {"V": 0.71}, "net_spin_moment_μB_per_formula_unit": 1.0}, "without_it_on_the_same_k_points": {"sizes_of_spin_moments_μB": {"V": 0.71}, "net_spin_moment_μB_per_formula_unit": 1.0}, "list_of_orders": [{"order": "parallel spins", "energy_meV_per_magnetic_atom": 0}, {"order": "spins opposed in none of the V–V pairs at 3.64 Å, none at 4.27 Å and all at 4.84 Å", "energy_meV_per_magnetic_atom": 0.1}, {"order": "spins opposed in none of the V–V pairs at 3.64 Å, all at 4.27 Å and none at 4.84 Å", "energy_meV_per_magnetic_atom": 1.0}, {"order": "spins opposed in none of the V–V pairs at 3.64 Å, all at 4.27 Å and all at 4.84 Å", "energy_meV_per_magnetic_atom": 1.1}, {"order": "spins opposed in all of the V–V pairs at 3.64 Å, all at 4.27 Å and all at 4.84 Å", "energy_meV_per_magnetic_atom": 5.5}]}, "structure": {"cell": {"a": 4.27, "b": 13.406, "c": 5.423, "beta": 91.14}, "sites": [["V", "4e", 0.1684, 0.1597, 0.1642], ["Te", "4e", 0.4538, 0.6096, 0.8558], ["O", "4e", 0.2118, 0.6638, 0.3266], ["O", "4e", 0.2465, 0.0797, 0.8762], ["O", "4e", 0.2939, 0.2223, 0.4835], ["O", "4e", 0.3169, 0.0466, 0.3704]], "relaxed_in": "r²SCAN+U+rVV10 (U = 1 eV on V)", "starting_structure": "a measured one from the Crystallography Open Database"}, "ground_state": {"method": "r²SCAN+U+rVV10", "program": "dft", "energy_above_hull_meV_per_atom": 15}, "notes_on_the_results": {"notes": ["By their coarse meshes of k-points, the list's energies can be several meV off.", "The crystal lies 15 meV per atom above another structure of this formula, one from the Materials Project in space group P2_1/c too but with its atoms arranged differently.", "The magnetic order is undecided, since the lowest states are too close to rank with confidence. One of them has opposed spins and no net moment, and the values are for another.", "This is the lowest state found from 16 collinear starts. The list's distances and energies, per V, are from rougher runs with fewer k-points, on the structure relaxed from parallel spins. With the full k-points, and relaxed only where that promised a gain, the best other state lies 0.1 meV per V higher. The gap depends on the order: in r²SCAN+U+rVV10 and on the same k-points, another state, with opposed spins and no net moment, has a gap that is 0.13 eV wider. In the rougher runs, an opposed order at +1.1 meV per V has a gap in r²SCAN+U+rVV10 that is 0.23 eV wider than parallel spins'. The list leaves out further states, from +1.1 up.", "The electrons with a U may settle in several states, and this is the lowest that a search found in this cell."]}}